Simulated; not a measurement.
{"formula": "Au3GaSn2", "space_group": "I4/mmm", "property": "Mössbauer parameters", "of": {"nucleus": "197Au"}, "method": {"name": "r²SCAN", "program": "dft", "known_error": "Those of linear gold(I) were 11 to 38% too small, and those of square-planar gold(III) up to 1.9 mm/s off, most of all where the measured one is near zero."}, "notes": ["Spin–orbit coupling is left out, which can move the gradients at and beside Au and Sn. In our tests it moved some heavy elements' by next to nothing, and Bi's in Bi₂Se₃ by over half.", "The line was fitted to shifts from −1.47 to +2.45 mm/s, so one outside that range may be further off."], "values": {"sites": {"Au1": {"isomer_shift_mm_per_s": null, "quadrupole_splitting_mm_per_s": -0.73, "Vzz_1e21_V_per_m2": -6.86, "asymmetry": 0, "Vzz_axis": "along c (towards a neighbouring Sn)"}, "Au2": {"isomer_shift_mm_per_s": null, "quadrupole_splitting_mm_per_s": -0.27, "Vzz_1e21_V_per_m2": -2.5, "asymmetry": 0, "Vzz_axis": "along c (along its bonds to Ga and Sn)"}}}, "structure": {"cell": {"a": 3.986, "c": 16.531}, "sites": [["Au", "2a", 0, 0, 0], ["Au", "4e", 0, 0, 0.3421], ["Ga", "2b", 0, 0, 0.5], ["Sn", "4e", 0, 0, 0.1689]], "relaxed_in": "r²SCAN", "starting_structure": "a calculated one from the Alexandria database"}, "ground_state": {"method": "r²SCAN", "program": "dft", "energy_above_hull_meV_per_atom": 85, "magnetic_order": "none"}, "notes_on_the_results": {"notes": ["The parameters are for atoms at rest. Velocities are for the γ ray of 77.3 keV. The splitting has the sign of eQVzz, for the ground level's tabulated quadrupole moment Q of +547 mb (Stone, IAEA, INDC(NDS)-0833, 2021). A site's number counts its element's sites in the structure's order.", "At Au1 the isomer shift comes out as +5.64 mm/s.", "At Au2 the isomer shift comes out as +5.31 mm/s.", "By Löwdin's projections in the DFT code, Au1's d orbitals hold 9.63 electrons, and dxy + dx²−y² − (dxz + dyz)/2 − dz² is +0.03, with z along the axis of Vzz; Au2's d orbitals hold 9.60 electrons, and dxy + dx²−y² − (dxz + dyz)/2 − dz² is +0.01, with z along the axis of Vzz. These counts move charge from anions to cations, so they compare only between sites with like neighbours, and to about 0.03 electron. A positive imbalance makes Vzz more positive, but uneven p orbitals, which aren't counted, often outweigh it.", "The isomer shift is against a source in Pt, from the density at the nucleus by a straight line that is fitted to the measured shifts of 12 sites. It misses those by nearly a fifth of their range, so the shift isn't given as a value."]}, "run_times": {"this_property": ["r²SCAN single point with electric field gradients (6 atoms, 3,087 k-points): 22 s on 4 vCPUs (Intel Xeon).", "r²SCAN single point with electric field gradients on a coarser k-mesh as a check (6 atoms, 1,600 k-points): 44 s on 4 vCPUs (Intel Xeon).", "r²SCAN single point (6 atoms, 675 k-points): 14 s on 4 vCPUs (AMD EPYC).", "Together these used 5.3 vCPU-minutes."]}}